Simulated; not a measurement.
{"formula": "Cs3PrPm2S6", "space_group": "C2/m", "property": "Bader charges", "method": {"name": "r²SCAN+rVV10, with Bader's analysis of the density", "program": "our DFT code", "known_error": "In our tests on ten compounds of lanthanides with 4f in the core, our DFT code's charge on the lanthanide was 0.03 to 0.08 e higher than VASP's, and no other element's differed by more."}, "notes": ["A Bader charge is not an oxidation state: in a salt it's usually smaller, and in an alloy it also counts how the atoms share the space.", "Our own script averages the atoms' charges, and gives any maximum of the density on a bond between two like atoms of a non-metal or metalloid to those atoms.", "The remaining notes are on the crystal's structure and ground state.", "Pr and Pm are calculated as trivalent, with their 4f electrons held in the core, so those moments and levels are left out. Their PAW files are pslibrary's, regenerated with an added f projector that was set by agreement with VASP.", "The gap in r²SCAN+rVV10 is usually too narrow, but the 4f levels that are left out, above all Pr's and Tb's, can really lie inside a wide gap, and make the real one narrower still."], "values": {"mean_charges_e": {"Cs": 0.79, "Pr": 1.97, "Pm": 1.96, "S": -1.38}, "mean_basin_volumes_Å3": {"Cs": 36.4, "Pr": 20.1, "Pm": 18.8, "S": 33.6}}, "structure": {"cell": {"a": 7.27, "b": 12.591, "c": 8.414, "beta": 106.75}, "sites": [["Cs", "2a", 0, 0, 0], ["Cs", "4g", 0, 0.334, 0], ["Pr", "2d", 0, 0.5, 0.5], ["Pm", "4h", 0, 0.1667, 0.5], ["S", "4i", 0.2256, 0, 0.6882], ["S", "8j", 0.2314, 0.3314, 0.6884]], "relaxed_in": "r²SCAN+rVV10", "starting_structure": "a calculated one from the Alexandria database"}, "ground_state": {"method": "r²SCAN+rVV10", "program": "our DFT code", "energy_above_hull_meV_per_atom": 3, "magnetic_order_without_4f_moments": "none"}, "run_times": {"this_property": ["Our DFT code, r²SCAN+rVV10 single point with Bader charges (12 atoms, 100 k-points): 11 s on 16 vCPUs (Intel Xeon)."]}}